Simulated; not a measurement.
{"fragment": "HI", "formula": "HI", "face": "tetragonal MoSi₂(112)", "about": "Part of a network of reactions for the thermal atomic layer deposition of MoSi2 on itself. The slab was cut from the crystal at rev-vdW-DF2's lattice (a = 3.215, c = 7.867 Å), and is 8.3 Å thick, with its lowest 57% of atoms held and Si outermost. In rev-vdW-DF2 it had the lowest surface energy of 19 endings of 9 low-index faces that aren't polar, each in its smallest cell, at chemical potentials midway between those of the film's equilibria with its two neighbouring solids. In rev-vdW-DF2's tests of this slab with Cl, CO and an adatom, a finer k-mesh than the energies' moved an energy of adsorption by up to 0.02 eV (1.8%), a wider cell (where the site was the same) by 0.03 eV (2.3%), and more held layers by 0.09 eV (7.4%), where the percentages are of those energies' mean size. Its outer atoms shift off their symmetric places, in patterns that lie within 0.02 eV a cell of one another. The film is taken to be this form of the crystal, though it may grow in another, or be amorphous.", "method": "Plane-wave PAW DFT. rev-vdW-DF2 made the structures and vibrations, from starts that learned potentials proposed, and r²SCAN+rVV10, optB88-vdW and RPBE are single points on those structures. optB88-vdW is close kin to rev-vdW-DF2, so their agreement shows little, and RPBE has no dispersion, so it binds large fragments too weakly. A star marks what is adsorbed. Each fragment is alone in its cell on a clean face, where a film that grows is crowded and rough. Energies are electronic, with no zero-point energy unless they say so. The slab is Mo24Si60, with its lowest 48 atoms held, in a cell of 1.24 nm² by 25 Å, with a dipole correction. Its k-mesh is 2×2 shifted for structures and 3×3 for energies, which are extrapolated from a Gaussian smearing of 0.2 eV. Each energy had a search for lower electronic states. rev-vdW-DF2's also tested for a magnet, and the other methods have spin only where it found one. Free molecules and solids were relaxed in rev-vdW-DF2 too, in cells and meshes of their own, and each method has one cutoff for them and the slab. Atoms count as bonded within 1.22 times the sum of their covalent radii plus 0.1 Å, and hollows of different stacking aren't told apart. Wavenumbers are with the slab held still, so by the reduced mass the stretch of a bond to one of its atoms is too low, by up to about half where that atom is much the lighter.", "search": "The learned potential PET-MAD relaxed 32 starts, which were made by docking it at random sites. It then tried 16 changes to the lowest. Another learned potential relaxed 48 more starts. DFT relaxed 5 of the proposed structures.", "known_errors": ["Against 9 binding energies of H, O and small molecules on Ru, Rh and Ir, derived from measurements, the mean absolute error was 0.33 eV (29% of the mean size) in rev-vdW-DF2, 0.49 (43%) in r²SCAN+rVV10, 0.33 (29%) in optB88-vdW and 0.29 (25%) in RPBE. In rev-vdW-DF2, all of them were too strong. RPBE's error is mostly that of NH₃ and two alkanes, which it binds too weakly or not at all. In rev-vdW-DF2, 7 differences between them of over 0.2 eV (0.61 on average) were 25% off, and 100% had the right sign. So rev-vdW-DF2 missed our pass mark (0.2 eV and 25%, with differences under 50% off and 85% right in sign). Trends between faces are barely tested. No measured case had a halogen, a precursor or a large ligand, or was on Mo or a compound.", "A random 75 early fragments were searched again, about three times as hard and from another seed. In rev-vdW-DF2 that found a state over 0.1 eV lower (3% of a mean formation energy) in 6 of them, by at most 0.8 eV. The larger ones among them had had about 50 to 65 starts on PET-MAD, where later ones have 112."], "first_starts_that_became_something_else_on_PET-MAD": {"H* + I*": 13}, "adsorption_energy_eV": {"reaction": "HI(g) → HI*", "rev-vdW-DF2": -0.33, "r²SCAN+rVV10": -0.34, "optB88-vdW": -0.37, "RPBE": 0.06, "range": "0.43 eV, 156% of their mean size (0.04 eV without RPBE)", "signs": "differ, but only by RPBE's"}, "desorption": {"about": "Whole, by detailed balance with an ideal gas, assuming that every collision sticks with no barrier, on 15 sites a nm². It may react sooner. The adsorbate's atoms vibrate harmonically on a rigid slab, with imaginary modes and those under 50 cm⁻¹ raised to that, which understates the entropy of what is loosely bound.", "°C": [200, 300, 400], "rev-vdW-DF2_zero_point_change_on_adsorbing_eV": 0.03, "free_energy_of_adsorption_at_10_Pa_eV": {"rev-vdW-DF2": [0.72, 0.92, 1.13], "r²SCAN+rVV10": [0.71, 0.91, 1.12], "optB88-vdW": [0.67, 0.88, 1.09]}, "log10_rate_constant_per_s": {"rev-vdW-DF2": [11.5, 11.9, 12.2], "r²SCAN+rVV10": [11.4, 11.9, 12.2], "optB88-vdW": [11.0, 11.6, 11.9], "range": [0.5, 0.3, 0.3]}, "unbound_at_this_structure_or_too_weakly_bound_for_a_rate_in": ["RPBE"]}, "in_rev-vdW-DF2": {"bonded": "no bond to the slab", "bonds_to_the_slab_Å": "none, and the nearest contact is 3.54 Å", "own_bonds_Å": {"I1–H2": 1.65}, "bader_charge_e": -0.03, "bader_charges_e": {"I1": 0.06, "H2": -0.08}, "work_function_eV": {"clean": 4.58, "with_it": 4.45}, "largest_move_of_a_slab_atom_Å": 0.05, "wavenumbers_cm-1": "14 17 37 221 235 2094", "structure_Å": "I1 0.00 0.00 2.75; H2 -0.52 0.49 4.23"}, "doubts": ["Some of these results are doubtful; see the notes after them."], "notes_on_the_results": {"doubts": ["In DFT 4 of its 5 starts didn't stay whole, and the lowest of those became H* + I*, so this minimum may be a high and short-lived one, whose energy is no guide to how strongly the face binds it."]}, "run_times": ["a search for a fragment's poses with the learned potential PET-MAD (86 atoms): 153 s on 16 vCPUs (AMD EPYC).", "relaxations with a learned potential, and not DFT (86 atoms): 5 s on one shared H100.", "rev-vdW-DF2 relaxation of a slab, 6 runs (84 to 86 atoms): 23 to 265 s each on 16 vCPUs (AMD EPYC).", "rev-vdW-DF2 single point on a slab, with a search for lower electronic states, 3 runs (84 to 86 atoms): 16 to 305 s each on 16 vCPUs (AMD EPYC).", "r²SCAN+rVV10 single point on a slab, with a search for lower electronic states, 2 runs (84 to 86 atoms): 92 to 152 s each on 16 vCPUs (AMD EPYC).", "optB88-vdW single point on a slab, with a search for lower electronic states, 2 runs (84 to 86 atoms): 29 to 51 s each on 16 vCPUs (AMD EPYC).", "RPBE single point on a slab, with a search for lower electronic states, 2 runs (84 to 86 atoms): 38 to 41 s each on 16 vCPUs (AMD EPYC).", "rev-vdW-DF2 force constants of an adsorbate by finite differences in the DFT code (86 atoms): 169 s on 16 vCPUs (AMD EPYC)."]}